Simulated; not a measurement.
{"formula": "CsAuTe3", "space_group": "C2/c", "property": "effective masses", "method": {"name": "r²SCAN+rVV10 without spin–orbit coupling or phonons, as the bare bands' conductivity masses, averaged over each edge's carriers at 300 K", "program": "The DFT code and BoltzTraP2 26.3.1", "known_error": "In our tests against HSE06 with spin–orbit coupling, r²SCAN's mean masses were 8% off for the electrons of 12 semiconductors and 13% off for the holes of nine, which were mostly too light."}, "notes": ["A carrier's mass is the harmonic mean over directions.", "The distance to the next band is the least at one k-point, among the states within 0.1 eV of the edge.", "Spin–orbit coupling on its heavy atoms can change the masses markedly.", "Coordinates of k are in the reciprocal axes of the conventional cell.", "The remaining notes are on the crystal's structure and ground state.", "Without spin–orbit coupling, a narrow gap in r²SCAN+rVV10 of a compound of Sb, Te, Hg or Tl can be too wide as well as too narrow."], "values": {"electron_mass_mₑ": 0.54, "electron_masses_by_direction_mₑ": {"at 5° from [101]": 0.27, "along b": 0.84, "at 2° from [10−1]": 1.4}, "electron_density_of_states_mass_mₑ": 1.1, "effective_density_of_conduction_states_at_300_K_per_cm3": 3.1e+19, "conduction_bottom_at": "zone-boundary point k = (0, 1, 0)", "distance_to_the_next_conduction_band_eV": 0.19, "hole_mass_mₑ": 0.53, "hole_masses_by_direction_mₑ": {"along [101]": 0.25, "along b": 0.92, "at 8° from [10−1]": 1.7}, "hole_density_of_states_mass_mₑ": 1.1, "effective_density_of_valence_states_at_300_K_per_cm3": 2.8e+19, "valence_top_at": "near k = (0.59, 0, 0.06)", "distance_to_the_next_valence_band_eV": 0.28}, "structure": {"cell": {"a": 7.228, "b": 12.937, "c": 8.243, "beta": 103.09}, "sites": [["Cs", "4e", 0, 0.1765, 0.25], ["Au", "4e", 0, 0.451, 0.25], ["Te", "4e", 0, 0.799, 0.25], ["Te", "8f", 0.2324, 0.4319, 0.0506]], "relaxed_in": "r²SCAN+rVV10", "starting_structure": "a calculated one, made by putting other elements into a structure from the Materials Project or the Crystallography Open Database and relaxing it with the learned potential PET-OMat"}, "ground_state": {"method": "r²SCAN+rVV10", "program": "dft", "energy_above_hull_meV_per_atom": 16, "magnetic_order": "none"}, "run_times": {"this_property": ["r²SCAN+rVV10 single point with band energies, 6 runs (10 atoms, 30 k-points): from 8 s (bands at 55 k-points) to 38 s (bands at 320 k-points) on 16 vCPUs, summing to 1.9 min.", "r²SCAN+rVV10 single point with band energies (10 atoms, 30 k-points, bands at 1 k-point): 20 s on 4 vCPUs (Intel Xeon).", "BoltzTraP2, band interpolation and Boltzmann transport (10 atoms, 4 bands, 661 irreducible k-points): 31 s on 4 vCPUs (AMD EPYC).", "Together these used 34 vCPU-minutes."]}}